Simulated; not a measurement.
{"material": "amorphous Tm₀.₇B₀.₃O₁.₅ on 4H-SiC", "family": "amorphous insulators on GaN and silicon carbide", "design": {"channel": "4H-SiC", "host": "Tm", "guest": "B", "share": 0.3, "nitrogen": 0}, "what": "one cell of amorphous Tm₀.₇B₀.₃O₁.₅", "formula": "Tm28B12O60", "method": "Quenched from the melt with the learned potential PET-MAD, which also gave the vibrations, and relaxed with its cell in r²SCAN (our DFT code). The gap with vibrations is from one snapshot, so its difference from the gap at rest is noisy. A gap is at Γ. It passes over one filled level for every 20 anions, and up to as many empty ones that are spread over fewer than ten atoms. The optical permittivity is from r²SCAN in VASP.", "check_against_measurements": {"summary": "Barriers for holes were compared with 18 photoemission values from three groups, mostly of simple oxides on GaN. A change of insulator within one group's values was 0.63 eV off, against 1.03 eV for predicting no change, but among the metal oxides alone it was hardly better than predicting no change. Barriers for electrons failed the same check (1.6 eV off, no better than no change), and oxynitrides, the interface's own dipole and the other properties are unchecked.", "properties": {"barrier for holes": {"bar": "missed, with an error in a change of 0.63 eV, where 0.5 was allowed and predicting no change gives 1.03", "least_change_taken_as_resolved": "0.65 eV"}}, "failed": {"barrier for electrons": "an error in a change of 1.63 eV, against a bar of 0.50 and 1.60 for predicting no change"}}, "known_limit": "Against 12 measured cases on GaN and SiC, ten of this method's conduction edges were within about 0.8 eV, as often high as low. MgO's was about 3 eV too low, and that of an oxide of Al and Ti 1.5 eV too high. So a change in the barrier for electrons between insulators was no better than predicting none. Where our DFT code holds a lanthanide's 4f shell in the core, it uses pslibrary's PAW files with an added f projector. That projector was set by agreement with VASP, so a repeat in VASP isn't wholly independent.", "caveats": ["The learned potential treated Tm as Lu. DFT has Tm with its 4f shell in the core, so the edges leave out any 4f levels.", "By our own rule, a cell is partly crystallised if its cations' strongest Bragg peak is over half a perfect crystal's. Glassy ones have 0.15 to 0.4 of it, and some lie between.", "The hybrid's gaps of these glasses can miss those of real films by about 2 eV either way. Silica's is 9.9 eV against a measured 8.9 (Afanas'ev and Stesmans, 2000), and MgO's barriers on GaN are 2.3 eV for holes and 0.1 for electrons, against a measured 1.2 and 2.8 (Supardan and colleagues, 2019)."], "quench_ps": 14.4, "partly_crystallised": false, "density_g_cm3": 7.427, "optical_permittivity_zz": 3.284, "gap_ev": {"r2scan": 4.375, "hse06": 5.435, "dielectric_dependent_pbe0": 6.678, "dielectric_dependent_pbe0_with_vibrations": 6.575}, "cations": {"B": {"anions_around": 3.0, "median_bond_angstrom": 1.374}, "Tm": {"anions_around": 6.893, "median_bond_angstrom": 2.27}}, "largest_force_left_ev_angstrom": 0.02, "structure_from_learned_potential": {"lattice_angstrom": [[10.89, 0.0, 0.0], [0.0, 10.89, 0.0], [0.0, 0.0, 10.89]], "sites_fractional": [["B", 0.8751, 0.7474, 0.0444], ["B", 0.3404, 0.9027, 0.4328], ["B", 0.899, 0.2736, 0.1285], ["Tm", 0.051, 0.8464, 0.2845], ["Tm", 0.3774, 0.5717, 0.1692], ["O", 0.2561, 0.4184, 0.1069], ["O", 0.4081, 0.8692, 0.5368], ["Tm", 0.9523, 0.1636, 0.35], ["O", 0.9677, 0.0192, 0.1059], ["O", 0.6077, 0.5619, 0.5516], ["O", 0.1772, 0.0455, 0.0342], ["O", 0.4637, 0.4035, 0.0525], ["O", 0.3468, 0.6072, 0.5792], ["B", 0.1924, 0.7222, 0.1143], ["O", 0.8554, 0.3441, 0.0349], ["O", 0.6692, 0.0532, 0.3392], ["O", 0.8128, 0.1902, 0.1804], ["O", 0.0085, 0.2811, 0.1888], ["Tm", 0.2826, 0.8675, 0.9389], ["O", 0.8492, 0.4918, 0.587], ["Tm", 0.7145, 0.6681, 0.2153], ["O", 0.3259, 0.2333, 0.3001], ["B", 0.9988, 0.24, 0.7908], ["O", 0.4619, 0.5505, 0.8046], ["Tm", 0.3261, 0.0858, 0.1801], ["O", 0.0885, 0.2394, 0.7016], ["Tm", 0.7792, 0.6667, 0.5239], ["Tm", 0.4697, 0.9955, 0.6902], ["O", 0.8776, 0.7882, 0.1672], ["O", 0.3858, 0.0378, 0.8736], ["O", 0.6265, 0.2136, 0.9237], ["O", 0.8905, 0.3011, 0.7699], ["O", 0.522, 0.7165, 0.1397], ["Tm", 0.4448, 0.4739, 0.4691], ["O", 0.6134, 0.0837, 0.5862], ["Tm", 0.7056, 0.3749, 0.5367], ["Tm", 0.9871, 0.988, 0.9046], ["Tm", 0.7579, 0.8376, 0.7907], ["O", 0.4195, 0.9075, 0.0875], ["O", 0.2756, 0.6794, 0.0279], ["Tm", 0.501, 0.706, 0.6534], ["O", 0.6324, 0.3176, 0.6997], ["O", 0.6245, 0.9838, 0.8208], ["O", 0.6536, 0.4907, 0.8933], ["O", 0.7212, 0.7951, 0.3665], ["Tm", 0.2316, 0.1597, 0.8522], ["Tm", 0.1823, 0.617, 0.453], ["Tm", 0.7826, 0.974, 0.2056], ["O", 0.911, 0.972, 0.3687], ["O", 0.8634, 0.0065, 0.7534], ["Tm", 0.1737, 0.3557, 0.2801], ["O", 0.1441, 0.933, 0.8145], ["O", 0.2869, 0.0692, 0.6479], ["B", 0.6097, 0.4558, 0.2797], ["O", 0.67, 0.8149, 0.6136], ["O", 0.3651, 0.8151, 0.7631], ["O", 0.1191, 0.6901, 0.6557], ["O", 0.0351, 0.4852, 0.3764], ["O", 0.3821, 0.9897, 0.3547], ["Tm", 0.7356, 0.9575, 0.4852], ["Tm", 0.9927, 0.3647, 0.5696], ["Tm", 0.7251, 0.1516, 0.7504], ["O", 0.9003, 0.7127, 0.6978], ["O", 0.1316, 0.0374, 0.2456], ["O", 0.4374, 0.2894, 0.5219], ["O", 0.0261, 0.5506, 0.7913], ["B", 0.0095, 0.6523, 0.7155], ["Tm", 0.5047, 0.3534, 0.8372], ["Tm", 0.8541, 0.4767, 0.8929], ["Tm", 0.2463, 0.5237, 0.7358], ["O", 0.5256, 0.1477, 0.1617], ["O", 0.1198, 0.8184, 0.0839], ["O", 0.2992, 0.5003, 0.3438], ["O", 0.1958, 0.6823, 0.2337], ["O", 0.9915, 0.6933, 0.4081], ["O", 0.0293, 0.1829, 0.8972], ["O", 0.8779, 0.8303, 0.9509], ["O", 0.5377, 0.5542, 0.309], ["O", 0.6056, 0.3505, 0.3503], ["Tm", 0.5418, 0.0463, 0.9858], ["B", 0.3484, 0.3481, 0.0592], ["B", 0.0894, 0.0373, 0.1265], ["Tm", 0.5105, 0.1619, 0.3789], ["O", 0.3138, 0.332, 0.7699], ["O", 0.6362, 0.8949, 0.0929], ["O", 0.6171, 0.6984, 0.8284], ["O", 0.6791, 0.4678, 0.1783], ["O", 0.2211, 0.8477, 0.4318], ["O", 0.8282, 0.5631, 0.3467], ["B", 0.5238, 0.8362, 0.1111], ["B", 0.5796, 0.5827, 0.85], ["O", 0.849, 0.2441, 0.494], ["B", 0.9497, 0.5771, 0.3692], ["Tm", 0.2558, 0.2465, 0.5707], ["Tm", 0.2174, 0.8721, 0.6453], ["Tm", 0.6511, 0.2912, 0.102], ["O", 0.3315, 0.2327, 0.0144], ["O", 0.1787, 0.4443, 0.5759], ["O", 0.1039, 0.2445, 0.439], ["O", 0.8433, 0.6281, 0.0278]]}, "structure_after_r2scan": {"lattice_angstrom": [[10.824, 0.056, 0.194], [0.056, 10.974, -0.028], [0.194, -0.028, 10.959]], "sites_fractional": [["B", 0.8733, 0.7497, 0.0441], ["B", 0.3405, 0.9011, 0.4335], ["B", 0.9015, 0.276, 0.1325], ["Tm", 0.0448, 0.8441, 0.2795], ["Tm", 0.3795, 0.5729, 0.1674], ["O", 0.2585, 0.4121, 0.1089], ["O", 0.4087, 0.869, 0.5348], ["Tm", 0.9522, 0.1609, 0.3516], ["O", 0.9692, 0.0214, 0.1063], ["O", 0.6026, 0.5583, 0.5494], ["O", 0.1826, 0.0524, 0.0375], ["O", 0.4698, 0.407, 0.0588], ["O", 0.3426, 0.6106, 0.5795], ["B", 0.1949, 0.7236, 0.112], ["O", 0.8617, 0.3453, 0.0386], ["O", 0.6659, 0.0477, 0.3383], ["O", 0.8135, 0.1927, 0.1833], ["O", 0.009, 0.2831, 0.194], ["Tm", 0.2846, 0.8698, 0.9399], ["O", 0.8408, 0.4858, 0.5867], ["Tm", 0.7132, 0.6693, 0.2191], ["O", 0.3222, 0.2316, 0.3071], ["B", 0.0013, 0.2396, 0.7914], ["O", 0.4624, 0.5478, 0.8046], ["Tm", 0.3236, 0.0827, 0.1883], ["O", 0.0921, 0.2397, 0.7003], ["Tm", 0.7752, 0.6608, 0.5267], ["Tm", 0.4747, 0.9916, 0.6887], ["O", 0.8751, 0.7914, 0.1661], ["O", 0.3865, 0.0351, 0.8712], ["O", 0.6342, 0.2148, 0.9252], ["O", 0.8923, 0.3011, 0.7722], ["O", 0.5218, 0.7237, 0.1437], ["Tm", 0.4405, 0.475, 0.4663], ["O", 0.6185, 0.0822, 0.5879], ["Tm", 0.6977, 0.3697, 0.5361], ["Tm", 0.9867, 0.989, 0.9053], ["Tm", 0.7558, 0.8369, 0.7928], ["O", 0.4174, 0.9119, 0.0891], ["O", 0.2814, 0.6798, 0.0268], ["Tm", 0.4981, 0.7011, 0.657], ["O", 0.6283, 0.3118, 0.7015], ["O", 0.6264, 0.9874, 0.8205], ["O", 0.6543, 0.4891, 0.8903], ["O", 0.7157, 0.7861, 0.3738], ["Tm", 0.2356, 0.1607, 0.8486], ["Tm", 0.18, 0.6224, 0.4528], ["Tm", 0.7808, 0.9821, 0.1972], ["O", 0.9049, 0.97, 0.3631], ["O", 0.8676, 0.0025, 0.7562], ["Tm", 0.172, 0.3595, 0.2843], ["O", 0.1477, 0.9345, 0.8171], ["O", 0.2912, 0.0703, 0.6506], ["B", 0.6123, 0.4581, 0.2758], ["O", 0.6646, 0.8141, 0.6194], ["O", 0.3639, 0.8142, 0.7628], ["O", 0.1143, 0.692, 0.6537], ["O", 0.0366, 0.4879, 0.3826], ["O", 0.3797, 0.99, 0.356], ["Tm", 0.7317, 0.9502, 0.4807], ["Tm", 0.99, 0.3628, 0.5727], ["Tm", 0.7293, 0.15, 0.7461], ["O", 0.8934, 0.7058, 0.6995], ["O", 0.1276, 0.0347, 0.2472], ["O", 0.4424, 0.2911, 0.5189], ["O", 0.0248, 0.5484, 0.7873], ["B", 0.006, 0.651, 0.7145], ["Tm", 0.5022, 0.3517, 0.8422], ["Tm", 0.8543, 0.4764, 0.8961], ["Tm", 0.242, 0.5184, 0.7314], ["O", 0.5269, 0.1504, 0.1643], ["O", 0.1227, 0.8207, 0.0818], ["O", 0.2983, 0.5047, 0.3407], ["O", 0.1932, 0.6844, 0.231], ["O", 0.987, 0.6946, 0.4077], ["O", 0.0305, 0.1816, 0.8957], ["O", 0.8752, 0.8324, 0.9517], ["O", 0.537, 0.5552, 0.3068], ["O", 0.607, 0.3516, 0.3427], ["Tm", 0.538, 0.0531, 0.9841], ["B", 0.3561, 0.3479, 0.0587], ["B", 0.0906, 0.0393, 0.1274], ["Tm", 0.5114, 0.1644, 0.3735], ["O", 0.3139, 0.3329, 0.7659], ["O", 0.6352, 0.9012, 0.0903], ["O", 0.6151, 0.6963, 0.8298], ["O", 0.6851, 0.4714, 0.1749], ["O", 0.222, 0.8447, 0.4337], ["O", 0.829, 0.5613, 0.3461], ["B", 0.5234, 0.8417, 0.1117], ["B", 0.5794, 0.5803, 0.8487], ["O", 0.8476, 0.2404, 0.501], ["B", 0.9489, 0.5777, 0.3705], ["Tm", 0.257, 0.2426, 0.5643], ["Tm", 0.2195, 0.8706, 0.6465], ["Tm", 0.6534, 0.2941, 0.1024], ["O", 0.3507, 0.2377, 0.0002], ["O", 0.1823, 0.4406, 0.5714], ["O", 0.1, 0.244, 0.4392], ["O", 0.8451, 0.6307, 0.0277]]}, "run_times": ["r²SCAN and HSE06 on the channel's crystal in our DFT code (8 atoms): 8 s on 16 vCPUs (Intel Xeon).", "melt, quench and vibrations of the glass with PET-MAD, 6 runs (100 atoms): 1,548 to 2,704 s each on 4 vCPUs (AMD EPYC).", "r²SCAN relaxation of the glass in our DFT code, 6 runs (100 atoms): 203 to 672 s each on 16 vCPUs (Intel Xeon).", "levels of the glass in our DFT code, once with HSE06 and twice with dielectric-dependent PBE0, 6 runs (100 atoms): 227 to 476 s each on 16 vCPUs (Intel Xeon).", "melt and quench of the insulator on the channel with PET-MAD, 10 runs (280 atoms): 1,419 to 1,628 s each on 16 vCPUs (AMD EPYC).", "r²SCAN relaxation of the stack in our DFT code, 10 runs (376 atoms): 311 to 548 s each on 16 vCPUs (Intel Xeon)."]}